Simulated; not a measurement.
{"material": "amorphous SiO₂/largely crystalline HfO₂ with an oxide layer of 50% W and 50% Zr", "family": "dipole layers between amorphous silica and largely crystalline hafnia", "design": {"dopant": "W", "codopant": "Zr", "share": 50}, "added_cations_1e14_per_cm2": {"W": 3.63, "Zr": 3.63}, "method": "Learned potentials made this structure. NEP89 quenched the two films, and PET-MAD relaxed them, and then, with every mass set to 25 u, melted the middle of the stack at 5000 K, held it at 3200 K for 4.5 ps, cooled it to 1400 K in 9 ps and then to 100 K, and relaxed it. r²SCAN at 500 eV (PAW, Γ point, dipole correction) then relaxed it for up to 12 steps, towards 0.12 eV/Å. Atoms tagged 0 stayed where the potentials put them, and those tagged 2 moved as one body. The undoped stacks' and crystalline oxides' values were calculated beforehand in the DFT code, with the same PAW files. A threshold shift is the vacuum step of a blank, which is the same stack with a layer of HfO₂, less this stack's.", "check_against_measurements": "This method missed its check: for six elements, differences between mean shifts were 0.32 V off, where 0.25 was allowed and predicting no change gives 0.44. That supports a large change's direction, and not its size. The other quantities are unchecked. No measured shift was compared for W. No measured shift was compared for Zr.", "limits": "There is no silicon channel, gate metal or fixed charge, and the layer was put at the interface by hand. The potentials have no explicit long-range electrostatics. PET-MAD's energies favour large dipoles more than r²SCAN's do, so it probably exaggerates differences between layers. The slab's free faces can set its gap. The melt's height is fixed by an assumed volume for each oxide, which the added thickness mostly repeats.", "note": "This is one small glass. Its step scatters from glass to glass by 0.6 to 1.2 V, depending on the layer, so only the mean of many is a prediction. A state's shares are as the DFT code divides it among the atoms, and another division would give other shares.", "zero_of_the_shifts": "The blank only adds HfO₂ to HfO₂, which should shift nothing, yet its vacuum step lies 0.26 ± 0.05 V from that of the stack with no layer, for an unknown cause. So the zero of these shifts is unsure by about that much, and those from the blank were mostly more negative than the measured ones. This layer's mean shift is negative from the blank and positive from the stack with no layer, so the calculation doesn't show which way it moves a threshold.", "threshold_shift_of_all_cells_V": {"mean": -0.053, "standard_error": 0.065, "cells": 128, "mean_from_the_stack_with_no_layer": 0.211}, "r2SCAN": {"vacuum_step_hafnia_less_silica_eV": -1.865, "slab_gap_eV": 2.685, "highest_filled_state_shares": {"O": 0.95, "Si": 0.03, "Hf": 0.01, "Zr": 0.01, "W": 0.0}, "lowest_empty_state_shares": {"O": 0.38, "Si": 0.0, "Hf": 0.03, "Zr": 0.02, "W": 0.57}, "threshold_shift_V": 0.175, "largest_force_left_eV_per_angstrom": 0.106, "dopants": {"W": {"effective_coordination_number": 4.7, "oxygen_bond_angstrom": 1.848, "share_of_its_oxygens_on_Si": 0.2, "share_of_its_oxygens_on_Hf": 0.35}, "Zr": {"effective_coordination_number": 5.38, "oxygen_bond_angstrom": 2.07, "share_of_its_oxygens_on_Si": 0.42, "share_of_its_oxygens_on_Hf": 0.21}}, "Si_O_Si_bridges": 43, "oxygens_on_one_Si": 10, "O_O_bonds": 0}, "structure_from_the_learned_potentials": {"cell_angstrom": [10.5, 10.5, 30.0], "elements": "O O O O O O O O O Si O O Si Si O Si Si Si O O O O O O O Si O O O O O Si O O O O O O O O O O Si Si Si O Si O O O Si O O O Si Si O O Si Si Si O Si O Si Si O O Si O Si Si O Hf O O O O O O O Hf Hf O O O Hf Hf O Hf O O O Hf Hf O Hf O O O Hf O O O O O O Hf O O O O Hf O O Hf O Hf Hf O O O O Hf O Hf O O O O O Hf O Hf Hf O Hf Hf O Hf O Hf O O O O O O O O O O O O O O O O O Zr O W Zr O O Zr W O O W Zr W", "tags": "1001000100101011101011011101100011011110001100100000001011101111101100002221211212211121211222111111121212112122211111221221121112222212212221221111111111111111111111111111", "positions_angstrom": [[2.453, 2.288, 10.5], [7.977, 2.748, 6.954], [0.426, 9.484, 7.536], [2.169, 6.944, 16.51], [2.584, 2.646, 5.826], [4.185, 0.449, 6.287], [9.515, 9.741, 5.349], [1.668, 5.488, 9.99], [2.039, 4.202, 7.852], [7.746, 1.691, 8.149], [10.273, 9.918, 12.694], [6.371, 1.012, 7.692], [3.257, 1.867, 9.152], [0.568, 9.525, 5.91], [5.19, 3.295, 13.523], [5.094, 4.36, 9.338], [1.473, 6.511, 11.211], [9.56, 9.828, 8.324], [6.588, 10.198, 10.206], [1.297, 8.131, 5.412], [8.251, 6.101, 10.298], [2.127, 10.397, 11.423], [8.597, 4.931, 5.712], [8.4, 8.301, 11.795], [7.416, 2.121, 9.712], [2.471, 1.432, 11.906], [0.085, 3.268, 6.324], [7.473, 3.748, 12.43], [4.436, 8.91, 10.801], [8.351, 9.051, 7.568], [9.152, 0.88, 8.154], [5.559, 10.349, 6.945], [3.921, 1.148, 12.577], [10.46, 6.975, 11.276], [2.138, 6.81, 7.588], [4.344, 3.029, 8.714], [9.802, 9.412, 9.873], [6.388, 1.408, 12.26], [1.937, 5.911, 12.632], [9.245, 4.48, 8.296], [2.243, 1.184, 7.978], [7.773, 6.522, 7.663], [8.924, 6.78, 11.598], [2.958, 9.02, 11.53], [9.147, 3.828, 6.788], [1.614, 5.299, 5.529], [5.206, 1.664, 13.345], [8.038, 7.598, 5.327], [1.598, 0.23, 5.576], [6.657, 4.666, 8.923], [1.607, 3.85, 6.334], [4.051, 5.562, 8.846], [10.165, 6.702, 6.692], [6.602, 9.758, 5.806], [7.173, 1.03, 10.91], [1.216, 6.734, 6.253], [1.671, 2.187, 13.054], [3.258, 8.518, 13.024], [5.106, 9.86, 9.692], [2.69, 1.112, 6.409], [5.9, 4.28, 12.4], [2.195, 7.86, 10.728], [9.305, 9.612, 11.413], [4.226, 0.685, 9.647], [9.829, 0.441, 13.902], [8.066, 5.465, 8.844], [5.178, 4.096, 10.954], [8.608, 0.568, 11.422], [8.619, 6.443, 6.29], [5.19, 9.317, 8.177], [2.451, 5.576, 8.6], [8.099, 9.102, 5.956], [5.535, 4.027, 22.856], [4.066, 7.528, 24.243], [2.77, 2.281, 24.618], [9.34, 5.973, 20.458], [5.212, 9.277, 24.669], [1.653, 0.514, 18.97], [9.616, 0.699, 19.218], [8.065, 4.029, 22.666], [9.796, 3.289, 19.837], [6.652, 5.777, 23.147], [1.401, 2.28, 23.144], [4.457, 4.053, 19.102], [9.359, 9.068, 20.487], [4.129, 9.205, 20.464], [1.403, 9.279, 23.141], [8.147, 7.465, 20.597], [10.464, 2.277, 24.67], [2.991, 0.526, 20.507], [9.358, 6.164, 17.358], [2.771, 9.282, 24.616], [2.769, 5.783, 24.617], [4.066, 0.527, 24.246], [8.34, 4.271, 20.558], [4.328, 2.073, 20.585], [2.881, 4.02, 20.523], [2.969, 1.72, 16.195], [4.571, 5.514, 17.074], [7.216, 2.305, 20.948], [5.644, 9.292, 19.121], [2.816, 7.529, 22.659], [1.613, 9.389, 21.057], [5.21, 5.777, 24.669], [4.501, 7.748, 18.171], [8.02, 5.78, 24.623], [1.751, 2.306, 20.981], [5.822, 2.446, 19.284], [0.285, 4.03, 22.857], [6.766, 5.834, 20.998], [0.286, 7.53, 22.856], [10.464, 9.279, 24.669], [9.316, 7.529, 24.249], [10.13, 8.915, 17.406], [2.135, 3.502, 18.611], [5.626, 5.844, 19.119], [4.126, 0.267, 18.484], [3.55, 3.614, 17.17], [4.064, 4.027, 24.247], [8.066, 0.529, 22.664], [1.555, 7.804, 19.046], [8.022, 2.281, 24.624], [8.067, 7.528, 22.665], [0.419, 9.411, 19.236], [1.769, 5.669, 21.022], [6.653, 2.279, 23.149], [5.943, 10.027, 16.928], [6.838, 9.299, 20.964], [3.454, 9.413, 16.24], [2.815, 0.529, 22.66], [5.538, 0.529, 22.857], [9.318, 0.528, 24.247], [0.287, 0.529, 22.853], [1.401, 5.781, 23.143], [2.738, 7.518, 20.538], [5.212, 2.278, 24.673], [6.654, 9.279, 23.146], [0.444, 2.224, 18.702], [5.54, 7.528, 22.856], [9.316, 4.028, 24.25], [8.021, 9.281, 24.622], [8.162, 0.415, 20.531], [2.813, 4.029, 22.662], [10.463, 5.779, 24.671], [6.864, 7.564, 18.989], [6.956, 4.183, 19.031], [10.093, 3.798, 11.441], [0.1, 7.13, 14.938], [7.957, 8.0, 15.769], [0.538, 0.515, 14.944], [6.197, 8.981, 13.294], [8.435, 10.493, 14.562], [6.714, 0.565, 19.14], [0.15, 2.536, 16.831], [2.34, 4.154, 15.623], [8.87, 5.798, 12.896], [0.11, 4.32, 14.251], [9.54, 2.108, 13.629], [5.338, 0.841, 14.793], [6.793, 9.571, 15.032], [4.169, 6.102, 20.377], [9.284, 3.903, 12.907], [1.034, 2.468, 15.014], [5.344, 7.892, 15.435], [3.678, 6.346, 14.688], [4.924, 7.498, 13.402], [9.571, 7.546, 16.37], [5.142, 2.324, 17.316], [5.824, 5.838, 12.758], [4.273, 0.432, 16.644], [1.653, 5.81, 14.596], [3.922, 7.187, 16.455]]}, "structure_after_r2SCAN": {"cell_angstrom": [10.5, 10.5, 30.0], "elements": "O O O O O O O O O Si O O Si Si O Si Si Si O O O O O O O Si O O O O O Si O O O O O O O O O O Si Si Si O Si O O O Si O O O Si Si O O Si Si Si O Si O Si Si O O Si O Si Si O Hf O O O O O O O Hf Hf O O O Hf Hf O Hf O O O Hf Hf O Hf O O O Hf O O O O O O Hf O O O O Hf O O Hf O Hf Hf O O O O Hf O Hf O O O O O Hf O Hf Hf O Hf Hf O Hf O Hf O O O O O O O O O O O O O O O O O Zr O W Zr O O Zr W O O W Zr W", "tags": "1001000100101011101011011101100011011110001100100000001011101111101100002221211212211121211222111111121212112122211111221221121112222212212221221111111111111111111111111111", "positions_angstrom": [[2.466, 2.43, 10.396], [7.977, 2.748, 6.954], [0.426, 9.484, 7.536], [2.079, 7.196, 16.31], [2.584, 2.646, 5.826], [4.185, 0.449, 6.287], [9.515, 9.741, 5.349], [1.613, 5.562, 9.951], [2.039, 4.202, 7.852], [7.746, 1.691, 8.149], [10.284, 10.033, 12.671], [6.371, 1.012, 7.692], [3.275, 1.911, 9.096], [0.568, 9.525, 5.91], [5.08, 3.436, 13.46], [5.095, 4.364, 9.301], [1.454, 6.627, 11.129], [9.56, 9.828, 8.324], [6.553, 10.218, 10.219], [1.297, 8.131, 5.412], [8.258, 6.172, 10.267], [2.042, 10.554, 11.276], [8.597, 4.931, 5.712], [8.385, 8.383, 11.796], [7.404, 2.148, 9.693], [2.394, 1.578, 11.79], [0.085, 3.268, 6.324], [7.376, 3.868, 12.439], [4.36, 8.962, 10.801], [8.351, 9.051, 7.568], [9.152, 0.88, 8.154], [5.559, 10.349, 6.945], [3.819, 1.276, 12.506], [10.44, 7.014, 11.35], [2.138, 6.81, 7.588], [4.387, 3.034, 8.638], [9.79, 9.452, 9.883], [6.311, 1.524, 12.184], [2.077, 6.059, 12.497], [9.245, 4.48, 8.296], [2.243, 1.184, 7.978], [7.773, 6.522, 7.663], [8.883, 6.858, 11.588], [2.829, 9.163, 11.441], [9.147, 3.828, 6.788], [1.614, 5.299, 5.529], [5.117, 1.819, 13.224], [8.038, 7.598, 5.327], [1.598, 0.23, 5.576], [6.657, 4.666, 8.923], [1.607, 3.85, 6.334], [4.051, 5.562, 8.846], [10.165, 6.702, 6.692], [6.602, 9.758, 5.806], [7.132, 1.07, 10.886], [1.216, 6.734, 6.253], [1.552, 2.347, 12.887], [3.098, 8.708, 12.955], [5.079, 9.885, 9.681], [2.69, 1.112, 6.409], [5.816, 4.418, 12.352], [2.082, 8.013, 10.611], [9.295, 9.689, 11.416], [4.217, 0.723, 9.631], [9.838, 0.584, 13.861], [8.066, 5.465, 8.844], [5.129, 4.126, 10.916], [8.555, 0.622, 11.44], [8.619, 6.443, 6.29], [5.19, 9.317, 8.177], [2.451, 5.576, 8.6], [8.099, 9.102, 5.956], [5.539, 4.414, 22.543], [4.069, 7.915, 23.931], [2.773, 2.668, 24.306], [9.324, 6.338, 20.094], [5.216, 9.665, 24.356], [1.655, 0.871, 18.656], [9.625, 1.049, 18.905], [8.068, 4.416, 22.353], [9.771, 3.578, 19.663], [6.655, 6.165, 22.834], [1.404, 2.668, 22.831], [4.478, 4.385, 18.837], [9.365, 9.443, 20.199], [4.141, 9.569, 20.223], [1.406, 9.667, 22.828], [8.156, 7.84, 20.285], [10.467, 2.665, 24.357], [2.986, 0.888, 20.21], [9.409, 6.265, 17.036], [2.774, 9.67, 24.303], [2.772, 6.171, 24.304], [4.069, 0.915, 23.933], [8.322, 4.645, 20.247], [4.343, 2.404, 20.301], [2.881, 4.441, 20.219], [2.939, 1.974, 15.969], [4.544, 5.859, 16.865], [7.198, 2.678, 20.653], [5.656, 9.633, 18.864], [2.819, 7.917, 22.346], [1.597, 9.76, 20.74], [5.214, 6.164, 24.356], [4.414, 8.036, 18.015], [8.023, 6.168, 24.31], [1.748, 2.68, 20.662], [5.829, 2.788, 19.01], [0.289, 4.417, 22.544], [6.764, 6.214, 20.7], [0.29, 7.917, 22.543], [10.467, 9.666, 24.356], [9.32, 7.916, 23.936], [9.96, 9.07, 17.219], [2.137, 3.897, 18.324], [5.609, 6.188, 18.85], [4.122, 0.601, 18.26], [3.579, 3.951, 16.912], [4.068, 4.414, 23.934], [8.069, 0.916, 22.352], [1.592, 8.199, 18.722], [8.025, 2.668, 24.311], [8.07, 7.915, 22.352], [0.41, 9.766, 18.917], [1.75, 6.068, 20.708], [6.656, 2.667, 22.836], [5.897, 10.242, 16.741], [6.853, 9.672, 20.665], [3.39, 9.678, 16.087], [2.818, 0.917, 22.347], [5.541, 0.917, 22.544], [9.321, 0.915, 23.935], [0.29, 0.916, 22.54], [1.404, 6.168, 22.83], [2.774, 7.901, 20.209], [5.215, 2.665, 24.361], [6.657, 9.666, 22.833], [0.467, 2.591, 18.5], [5.543, 7.915, 22.543], [9.319, 4.416, 23.938], [8.024, 9.669, 24.309], [8.181, 0.789, 20.222], [2.816, 4.417, 22.349], [10.466, 6.167, 24.358], [6.856, 7.916, 18.69], [6.955, 4.538, 18.716], [9.944, 3.915, 11.344], [0.056, 7.406, 14.681], [7.833, 8.041, 15.551], [0.554, 0.72, 14.887], [6.136, 9.185, 13.124], [8.466, 10.584, 14.529], [6.734, 0.917, 18.846], [0.105, 2.878, 16.635], [2.326, 4.405, 15.399], [8.743, 5.902, 12.888], [0.093, 4.522, 14.078], [9.478, 2.243, 13.581], [5.292, 1.001, 14.659], [6.769, 9.705, 14.878], [4.152, 6.39, 20.142], [9.202, 4.02, 12.848], [1.02, 2.689, 14.872], [5.244, 8.167, 15.224], [3.628, 6.606, 14.556], [4.834, 7.718, 13.18], [9.497, 7.707, 16.121], [5.118, 2.608, 17.049], [5.716, 5.986, 12.653], [4.241, 0.717, 16.422], [1.606, 6.052, 14.417], [3.819, 7.536, 16.266]]}, "run_times": ["melt and quench of 2 cells with the learned potential PET-MAD, 64 runs (172 atoms): 2,809 to 6,011 s each on 4 vCPUs (AMD EPYC, Intel Xeon).", "r²SCAN relaxation, 128 runs (172 atoms): 131 to 934 s each on 16 vCPUs (AMD EPYC, Intel Xeon).", "HSE06 single point, 4 runs (172 atoms): 763 to 1,164 s each on 16 vCPUs (Intel Xeon)."]}